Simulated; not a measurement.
{"formula": "Sn3N4", "space_group": "Fd-3m", "property": "point defect", "of": {"defect": "Fe on Sn's site", "site": ["Sn", "16d", 0.5, 0.5, 0.5]}, "method": {"name": "r²SCAN supercell at one k-point, searched from several starting structures in PBEsol, corrected for its size, and set against HSE06's band edges", "program": "VASP 6.6.1, with our DFT code for the band edges and the permittivity, and pydefect 0.10.1 for the correction", "known_error": "Twenty-nine levels of Ti to Cu, nearly all in tetrahedral semiconductors, were 0.2 eV from measured ones on average, but both in gaps of over 3.5 eV were 0.8 too high; formation energies were 0.5 eV off for Schottky and Frenkel pairs, nearly all in halides, and a like calculation of neutral oxygen vacancies was 0.8 eV off."}, "notes": ["Only the nearest neighbours are listed, so longer bonds may be left out."], "caution": "Some of these results are doubtful; see the notes after them.", "values": {"host_band_gap_eV": 1.64, "stable_charges": [1, 0], "further_charges_may_be_stable": true, "transition_levels": [{"charges": "+1/0", "above_valence_band_eV": 0.86, "below_conduction_band_eV": 0.78}], "formation_energy_with_fermi_level_at_valence_band_top_eV": {"+1": 0.49, "0": 1.35, "-1": 3.24}, "formation_energy_with_fermi_level_in_mid_gap_eV": 1.31, "growth_for_these_energies": {"chemical_potentials_from_elements_at_0_K_eV": {"Fe": -0.3, "Sn": 0.0}, "in_equilibrium_with": ["the phases into which the crystal would decompose, in its place", "elemental Sn", "solid FeN from the Materials Project"]}, "unpaired_electrons": {"+1": 3, "0": 2}, "capture_of_a_carrier": {"charge_before": 0, "captures": "hole", "zero_phonon_line_eV": 0.86, "relaxation_energy_eV": 0.18, "mean_phonon_energy_meV": null, "huang_rhys_factor": null, "classical_barrier_to_nonradiative_capture_eV": null, "emission_peak_if_radiative_eV": 0.67, "emission_width_at_300_K_eV": 0.23}}, "structure": {"origin_choice": 2, "cell": {"a": 9.037}, "sites": [["Sn", "8a", 0.125, 0.125, 0.125], ["Sn", "16d", 0.5, 0.5, 0.5], ["N", "32e", 0.259, 0.259, 0.259]], "relaxed_in": "r²SCAN", "starting_structure": "a calculated one from the Materials Project"}, "ground_state": {"method": "r²SCAN", "program": "our DFT code", "energy_above_hull_meV_per_atom": 89, "magnetic_order": "none"}, "notes_on_the_results": {"notes": ["Charges from +4 to −4 were calculated, in a supercell of 84 atoms whose images lie 11.1 Å apart. There, at one mean-value k-point, away from Γ, VASP relaxed 45 defect structures with PBEsol, and then, with r²SCAN, the best at each charge that the defect held. A relaxation stops, often at its first step in the second functional, once it is predicted to gain under 4 meV more in the first or 8 meV in the second, and that gain is counted. One that runs out of steps may have up to 50 meV left. The size correction (after Kumagai and Oba) uses a static permittivity of 15.4. Of two sites it is on the one that is lowest at a charge of −2, by 1.68 eV in PBEsol. Its other charges were started only there, and on another site its levels may differ.", "Aligned by the mean electrostatic potential, HSE06's valence-band top lies 0.55 eV below r²SCAN's, and its conduction-band bottom 0.13 eV above r²SCAN's, whose gap is 0.96 eV with the supercell's settings. These values leave out spin–orbit coupling, which hardly changes the ground state's gap. Unless it is said below, a deep level stays put while those edges move, so its depth changes by that edge's shift.", "No negative state was found to be stable in the gap (though the crossing (0/−1) lies only 0.25 eV inside the conduction band).", "At a charge of 0, with two unpaired electrons and 88% of the atoms' spin on one Fe, it has 6 N at 2.04 Å, where Sn had 6 N at 2.18 Å. At a charge of +1, with three unpaired electrons and 86% of the atoms' spin on one Fe, it has 6 N at 2.03 Å, where Sn had 6 N at 2.18 Å.", "By these energies the crystal can't form from N₂ at 1000 K and 1 bar (−1.03 eV for N), so, of the growths that its competing phases allow, the one that needs the least of that gas is taken, whether or not it is the best. These energies put the crystal 80 meV per atom above its competing phases of other formulas, so it is taken as level with them, which narrows the chemical potentials' range or fixes them.", "At a charge of 0 the defect can capture a hole from the valence-band top, which frees 0.86 eV. The atoms then move, by 0.7 amu^½ Å in mass-weighted distance, and give 0.18 eV to phonons, so the emission peaks at 0.67 eV. Of that relaxation, 0.13 eV is the correction for the cell's size, mostly for the ions' polarisation beyond it. The motion and its forces are only those within the cell. They relax too little within the cell for the phonons' energy to be told from noise, but by a classical estimate the band is 0.23 eV wide at half its height at 300 K. As it came, that energy is 56 meV, for a Huang–Rhys factor of 3.3, which is only for information. The two states' parabolas cross 0.61 eV up, which is the classical barrier to capture without light. Any error in HSE06's gap passes into these energies. This isn't the light of a transition within Fe's own d or f shells, which wasn't calculated. With so little relaxation the barrier can't be told from noise either. In our tests in GaN, this method's emission peaks were 0.15 to 0.9 eV too low.", "Where Fe has a partly filled d or f shell, its levels are less sure, since r²SCAN misplaces such a shell. At a charge of −2 a state with two unpaired electrons lay lowest in PBEsol, but had some of its charge in a band. So the one that was kept, with four unpaired electrons, may be an excited state, and that charge more stable than it seems. At a charge of +2 a state with four unpaired electrons lay lowest in PBEsol, but had some of its charge in a band. So the one that was kept, with no unpaired electrons, may be an excited state, and that charge more stable than it seems. At a charge of +4 a state with four unpaired electrons lay lowest in PBEsol, but had some of its charge in a band. So the one that was kept, with no unpaired electrons, may be an excited state, and that charge more stable than it seems. At a charge of +3 a state with five unpaired electrons lay lowest in PBEsol, but had some of its charge in a band. So the one that was kept, with one unpaired electron, may be an excited state, and that charge more stable than it seems.", "With the Fermi level at the valence-band top, the formation energy is 1.73 eV at a charge of +4, 1.73 eV at +3, 1.51 eV at +2 and 5.96 eV at −2. By these runs those charges are never stable, and in a larger cell the defect may not keep them.", "No growth is in equilibrium with so unstable a crystal. Its own atoms' chemical potentials are on average 0.08 eV higher than those that are used, and one element's may be many times that, which would shift the formation energies, but not the levels.", "The remaining notes are on the crystal's structure and ground state.", "At its size, the gap in r²SCAN is typically 20 to 40% too narrow, by our tests, and can be under half the real one."]}, "run_times": {"this_property": ["Our DFT code, HSE06 single point with band energies (14 atoms, 5×5×5 k-mesh, bands at 1 k-point): 50 s on 16 vCPUs (AMD EPYC).", "Our DFT code, r²SCAN single point with band energies (14 atoms, 5×5×5 k-mesh, bands at 4 k-points): 6 s on 4 vCPUs (AMD EPYC).", "Our DFT code, r²SCAN DFPT Γ-point phonons, permittivity and Born charges with their ground state (14 atoms, 5×5×5 k-mesh, 7×7×7 k-mesh for the density and further k-points of its own for the field's response): 85 s on 4 vCPUs (AMD EPYC 9R45).", "pydefect, finite-size charge corrections, 56 runs: 2 to 3 s each on 4 vCPUs, summing to 2.1 min.", "Its runs, timed or not, include those on the perfect crystal, and any on an element, but not those behind its hull of competing phases."]}}